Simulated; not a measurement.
{"formula": "Gd", "space_group": "P6_3/mmc", "property": "the elastic constants, and the bulk, shear and Young's moduli", "method": {"name": "small strains, starting from the crystal as relaxed in revPBE", "program": "our DFT code", "run_in": "revPBE", "as_run": ["Our DFT code strained the relaxed crystal, in revPBE."], "in_general": "The cell is strained slightly along each independent direction, its atoms are relaxed, and the elastic constants are read from the stresses, in the ground state's own method and magnetic order. The moduli are Hill's means for a dense polycrystal at 0 K. They say how a perfect crystal gives at first, and nothing of when it yields or breaks. Our DFT code, VASP or ABINIT gives the forces and stresses, and our own scripts fit the constants to them. Outside our DFT code they also relax the atoms, and they correct VASP's stress for its cutoff."}, "notes": ["Our DFT code strained the relaxed crystal, in revPBE."], "values": {"bulk_modulus_in_GPa": 32, "shear_modulus_in_GPa": 23, "Young's_modulus_in_GPa": 55}, "structure": {"cell": {"a": 3.691, "c": 5.915}, "sites": [["Gd", "2c", "1/3", "2/3", 0.25]], "relaxed_in": "revPBE", "starting_structure": "a measured one from the Crystallography Open Database"}, "notes_on_the_results": {"notes": ["Elastic constants in GPa (atoms relaxed under strains of about 2%, x along a and y in the plane of a and b): C₁₁ = 63.7, C₁₂ = 20.1, C₁₃ = 12.9, C₃₃ = 66.7, C₄₄ = 21.2.", "A polycrystal, by Hill's mean: bulk modulus 31.8 GPa, shear modulus 22.6 GPa, Young's modulus 54.9 GPa, Poisson's ratio 0.21."]}, "run_times": {"this_calculation": ["Our DFT code, revPBE relaxation in a fixed cell for the elastic constants, 5 runs (2 atoms, 6,776 k-points, spin-polarised): from 9 s (1 step) to 96 s (3 steps) on 16 vCPUs, summing to 3.4 min."]}}